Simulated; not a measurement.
{"material": "HfO2 with Si on 6.25% of the cation sites and Sn on 6.25% of the cation sites, stress-free", "wanted": "its permittivity, stiffness and piezoelectric constants", "series": ["Fluorite oxides with 2 Si on cation sites and 2 Sn on cation sites, in a cell of 32 formula units, stress-free: the host changes", "HfO2 with 2 Si on cation sites and 2 X on cation sites, in a cell of 32 formula units, stress-free: the element X changes", "HfO2 with n Si on cation sites and n Sn on cation sites, in a cell of 32 formula units, stress-free: the number n changes"], "method": "Plane-wave PAW DFT in our DFT code, at 0 K, in a neutral periodic cell of 32 formula units, Hf28Si2Sn2O64, with a smooth cutoff centred at 570 eV (510 in HSE06). Structures were searched with the learned potential PET-MAD, and relaxed on the forces of r²SCAN+rVV10. The cations are in one fixed quasi-random arrangement. The search for the tetragonal phase leans against forms in which Hf and Zr lose their eighth bond, so such a form can lie lower. The cell's edges are relaxed and its angles held, but for the monoclinic one. Values in r²SCAN, PBEsol, LDA and HSE06 are each relaxed again in that functional, on its own lattice. Gaps are between the last filled and the first empty level on four k-points that include Γ, after a search for lower electronic states. Optical permittivities and Born charges are by perturbation theory, on k-points that our DFT code refines. The ions' harmonic response, the stiffness and the Berry phases are by finite differences on the k-point (¼, ¼, ¼), and in HSE06 on those four points.", "definitions": "Permittivities are relative and at fixed strain, stiffnesses are at fixed field, and piezoelectric constants are the proper ones. All are those of one domain, with no part from moving walls, hopping defects or a change of phase. Axes 1, 2 and 3 are x, y and z, which lie along or near each cell's a, b and c. In the polar phase a is the long axis, and c points along the polarisation as counted from the fluorite structure. The tetragonal phase has a cell like the fluorite's, and its fourfold axis is that of its largest shift, which is usually a. d33f is along c, with the plane across it clamped. A mean is a third of the trace. The effective polar frequency is that at which one vibration with all the Born charges' strength would give the ions' part of the permittivity. The shifts are means along axis 3, for a field or a strain along it, and linearity is tested only there. Coordinations are Hoppe's effective ones.", "known_errors": ["Mean errors of r²SCAN+rVV10 against measurements at room temperature, with marks that were set beforehand: monoclinic and polar fluorites' static permittivity, 17% on 4 values (mark 25%); bulk yttria-stabilised zirconia's static permittivity, 21% on 4 values (mark 20%) and 44% on 1 change with doping, which misses; doped tetragonal and cubic films' static permittivity, 41% on 6 values (mark 25%), which misses; yttria-stabilised zirconia's optical permittivity, 9% on 1 value (mark 10%).", "For HfO2 and its alloys alone, the sizes were off by these amounts: static permittivity −31 to +145% (8 values).", "For ZrO2 and its alloys alone, the sizes were off by these amounts: static permittivity −11 to +27% (6 values); optical permittivity +9% (1 value).", "Laboratories differ by up to about half on these permittivities. Stiffnesses, piezoelectric constants, strained films and uncompensated vacancies weren't checked against measurements.", "Against denser k-meshes, in one or two doped cells, the semilocal permittivities, stiffnesses and e33 moved by 0.2% at most, and the shears' e by under 2%, but the one k-point splits tetragonal HfO2's two equal principal values by up to 6%.", "In 16 polar cells VASP, along our DFT code's patterns of shifts, differed on average by 2.9% in the ions' part of ε33, 3.7% in e33 and 0.6% in C33.", "In 3 doped hafnias, the standard deviation between two or three quasi-random arrangements was 0 to 2% in the monoclinic phase's mean static permittivity, 1 to 5% in the polar one's, 18 to 39% in the tetragonal one's and 7 to 43% in e33.", "In 5 doped zirconias, the standard deviation between two or three quasi-random arrangements was 0 to 1% in the monoclinic phase's mean static permittivity, 1 to 10% in the polar one's, 2 to 7% in the tetragonal one's and 3 to 32% in e33."], "doubts": ["Some of these results are doubtful; see the notes after them."], "phases": {"polar orthorhombic (Pca2₁)": {"mean_static_permittivity": {"r²SCAN+rVV10": 24.5, "r²SCAN": 26.3, "PBEsol": 25.3, "LDA": 24.5}, "static_permittivity_11_22_33": {"r²SCAN+rVV10": [17.0, 25.7, 30.8], "r²SCAN": [17.2, 26.7, 34.8], "PBEsol": [18.3, 28.1, 29.6], "LDA": [18.0, 27.1, 28.4]}, "mean_optical_permittivity": {"r²SCAN+rVV10": 4.58, "r²SCAN": 4.54, "PBEsol": 4.99, "LDA": 5.02}, "e33_C_per_m2": {"r²SCAN+rVV10": -2.37, "r²SCAN": -2.66, "PBEsol": -2.22, "LDA": -2.12}, "e31_C_per_m2": {"r²SCAN+rVV10": -2.6, "r²SCAN": -3.37, "PBEsol": -2.47, "LDA": -1.91}, "e32_C_per_m2": {"r²SCAN+rVV10": -1.45, "r²SCAN": -1.55, "PBEsol": -1.38, "LDA": -1.17}, "e15_C_per_m2": {"r²SCAN+rVV10": -0.4, "r²SCAN": -0.5, "PBEsol": -0.45, "LDA": -0.3}, "e24_C_per_m2": {"r²SCAN+rVV10": 0.68, "r²SCAN": 0.53, "PBEsol": 0.84, "LDA": 0.97}, "d33_pm_per_V": {"r²SCAN+rVV10": -8.8, "r²SCAN": -9.0, "PBEsol": -10.7, "LDA": -6.2}, "d31_pm_per_V": {"r²SCAN+rVV10": -16.2, "r²SCAN": -21.1, "PBEsol": -21.7, "LDA": -9.6}, "d32_pm_per_V": {"r²SCAN+rVV10": 3.1, "r²SCAN": 4.6, "PBEsol": 3.2, "LDA": 2.2}, "d15_pm_per_V": {"r²SCAN+rVV10": -21.2, "r²SCAN": -29.1, "PBEsol": -37.2, "LDA": -13.7}, "d24_pm_per_V": {"r²SCAN+rVV10": 9.4, "r²SCAN": 6.9, "PBEsol": 18.8, "LDA": 13.8}, "d33f_pm_per_V": {"r²SCAN+rVV10": -8.14, "r²SCAN": -8.11, "PBEsol": -8.55, "LDA": -6.44}, "C11_C22_C33_GPa": {"r²SCAN+rVV10": [240, 397, 368], "r²SCAN": [191, 388, 349], "PBEsol": [226, 366, 347], "LDA": [272, 408, 383]}, "C23_C13_C12_GPa": {"r²SCAN+rVV10": [144, 56, 121], "r²SCAN": [141, 31, 108], "PBEsol": [130, 53, 108], "LDA": [152, 84, 142]}, "C44_C55_C66_GPa": {"r²SCAN+rVV10": [80, 26, 84], "r²SCAN": [79, 19, 75], "PBEsol": [72, 24, 77], "LDA": [80, 35, 92]}, "Hill_bulk_and_shear_moduli_GPa": {"r²SCAN+rVV10": [161, 69], "r²SCAN": [147, 63], "PBEsol": [136, 59], "LDA": [180, 75]}, "gap_eV": {"r²SCAN+rVV10": 4.66, "r²SCAN": 4.73, "PBEsol": 3.93, "LDA": 3.9}, "lattice_constants_A": {"r²SCAN+rVV10": [5.314, 4.985, 5.036], "r²SCAN": [5.354, 4.99, 5.055], "PBEsol": [5.304, 4.987, 5.033], "LDA": [5.229, 4.954, 4.986]}, "no_value": {"HSE06": "It relaxed to a structure nearer to the Pbcn phase. It ended 0.11 Å rms from the pure Pbcn phase, with 0 atoms over 0.7 Å from its sites, and 0% of the way to the monoclinic phase."}, "what_explains_them_in_r²SCAN+rVV10": {"volume_per_cation_site_A3": 33.35, "density_g_per_cm3": 9.826, "by_element": {"Si": {"coordination": 4.9, "bond_A": 1.764, "bader_charge_e": 3.3, "mean_born_charge_e": 4.25, "shift_against_O_pm_per_MV_per_cm": 0.43, "shift_against_O_pm_per_percent_of_strain": -0.06}, "Hf": {"coordination": 6.2, "bond_A": 2.109, "bader_charge_e": 2.73, "mean_born_charge_e": 5.17, "shift_against_O_pm_per_MV_per_cm": 1.28, "shift_against_O_pm_per_percent_of_strain": -1.56}, "Sn": {"coordination": 5.9, "bond_A": 2.057, "bader_charge_e": 2.61, "mean_born_charge_e": 4.42, "shift_against_O_pm_per_MV_per_cm": 0.89, "shift_against_O_pm_per_percent_of_strain": -1.74}, "O": {"coordination": 3.0, "bond_A": 2.066, "bader_charge_e": -1.38, "mean_born_charge_e": -2.53}}, "largest_shear_stress_that_the_held_shape_leaves_GPa": 0.9, "anions'_mean_polar_shift_A": 0.156, "effective_polar_frequency_per_cm": 280, "ions'_part_of_the_permittivity_33": {"linear": 26.2, "between fields of ±1 MV/cm": 26.9}, "with_the_ions_clamped": {"e33_C_per_m2": 0.4, "C33_GPa": 468}, "ions'_part_of_e33_C_per_m2": {"linear": -2.77, "between strains of ±0.5%": -2.77}}}, "tetragonal (P4₂/nmc)": {"mean_static_permittivity": {"r²SCAN+rVV10": 31.2, "r²SCAN": 22.4, "PBEsol": 23.1, "LDA": 34.2, "HSE06": 21.1}, "static_permittivity's_principal_values": {"r²SCAN+rVV10": [16.6, 37.1, 40.1], "r²SCAN": [16.0, 24.6, 26.6], "PBEsol": [16.6, 25.6, 27.0], "LDA": [17.3, 40.0, 45.2], "HSE06": [15.9, 22.6, 24.8]}, "mean_optical_permittivity": {"r²SCAN+rVV10": 4.61, "r²SCAN": 4.54, "PBEsol": 4.95, "LDA": 5.03, "HSE06": 4.27}, "Hill_bulk_and_shear_moduli_GPa": {"r²SCAN+rVV10": [206, 55]}, "gap_eV": {"r²SCAN+rVV10": 4.25, "r²SCAN": 4.26, "PBEsol": 3.57, "LDA": 3.58, "HSE06": 5.36}, "lattice_constants_A": {"r²SCAN+rVV10": [5.231, 5.032, 5.028], "r²SCAN": [5.266, 5.073, 5.039], "PBEsol": [5.241, 5.064, 5.03], "LDA": [5.165, 4.994, 4.99], "HSE06": [5.262, 5.078, 5.042]}, "share_of_Hf_and_Zr_with_eight_bonds_of_those_that_vacancies_allow": {"r²SCAN+rVV10": 0.5, "r²SCAN": 0.21, "PBEsol": 0.25, "LDA": 0.54, "HSE06": 0.21}, "what_explains_them_in_r²SCAN+rVV10": {"volume_per_cation_site_A3": 33.08, "density_g_per_cm3": 9.905, "by_element": {"Si": {"coordination": 4.0, "bond_A": 1.657, "bader_charge_e": 3.32, "mean_born_charge_e": 3.86, "shift_against_O_pm_per_MV_per_cm": 0.89}, "Hf": {"coordination": 6.3, "bond_A": 2.118, "bader_charge_e": 2.74, "mean_born_charge_e": 5.19, "shift_against_O_pm_per_MV_per_cm": 1.44}, "Sn": {"coordination": 6.2, "bond_A": 2.091, "bader_charge_e": 2.6, "mean_born_charge_e": 4.46, "shift_against_O_pm_per_MV_per_cm": 1.2}, "O": {"coordination": 2.9, "bond_A": 2.062, "bader_charge_e": -1.38, "mean_born_charge_e": -2.53}}, "largest_shear_stress_that_the_held_shape_leaves_GPa": 0.5, "anions'_mean_tetragonal_shift_along_a_b_c_A": [0.35, 0.04, 0.05], "effective_polar_frequency_per_cm": 240, "ions'_part_of_the_permittivity_33": {"linear": 32.6, "between fields of ±1 MV/cm": 32.7}}}, "monoclinic (P2₁/c)": {"mean_static_permittivity": {"r²SCAN+rVV10": 17.4, "r²SCAN": 17.6, "PBEsol": 18.5, "LDA": 17.8, "HSE06": 17.2}, "static_permittivity's_principal_values": {"r²SCAN+rVV10": [14.5, 17.4, 20.4], "r²SCAN": [14.6, 17.7, 20.6], "PBEsol": [15.7, 18.3, 21.6], "LDA": [14.8, 17.5, 21.1], "HSE06": [14.4, 17.2, 19.9]}, "mean_optical_permittivity": {"r²SCAN+rVV10": 4.48, "r²SCAN": 4.46, "PBEsol": 4.87, "LDA": 4.89, "HSE06": 4.2}, "Hill_bulk_and_shear_moduli_GPa": {"r²SCAN+rVV10": [209, 89]}, "gap_eV": {"r²SCAN+rVV10": 4.41, "r²SCAN": 4.4, "PBEsol": 3.67, "LDA": 3.66, "HSE06": 5.52}, "lattice_constants_A": {"r²SCAN+rVV10": [5.337, 5.072, 5.086], "r²SCAN": [5.355, 5.088, 5.099], "PBEsol": [5.323, 5.072, 5.103], "LDA": [5.263, 5.026, 5.066], "HSE06": [5.353, 5.094, 5.099]}, "what_explains_them_in_r²SCAN+rVV10": {"angles_deg": [90.0, 90.0, 98.6], "volume_per_cation_site_A3": 34.04, "density_g_per_cm3": 9.628, "by_element": {"Si": {"coordination": 4.9, "bond_A": 1.782, "bader_charge_e": 3.28, "mean_born_charge_e": 4.26, "shift_against_O_pm_per_MV_per_cm": 0.5}, "Hf": {"coordination": 6.4, "bond_A": 2.11, "bader_charge_e": 2.72, "mean_born_charge_e": 5.09, "shift_against_O_pm_per_MV_per_cm": 0.53}, "Sn": {"coordination": 6.3, "bond_A": 2.087, "bader_charge_e": 2.62, "mean_born_charge_e": 4.51, "shift_against_O_pm_per_MV_per_cm": 0.48}, "O": {"coordination": 3.1, "bond_A": 2.073, "bader_charge_e": -1.38, "mean_born_charge_e": -2.5}}, "largest_shear_stress_that_the_held_shape_leaves_GPa": 1.1, "effective_polar_frequency_per_cm": 342, "ions'_part_of_the_permittivity_33": {"linear": 13.1, "between fields of ±1 MV/cm": 13.1}}}}, "changes": {"from": "HfO2, stress-free", "the polar phase's mean static permittivity": {"r²SCAN+rVV10": 3.6, "r²SCAN": 4.7, "PBEsol": 3.0, "LDA": 3.4, "methods_agree_on_the_sign": "yes"}, "the polar phase's e33, in C/m²": {"r²SCAN+rVV10": -0.97, "r²SCAN": -1.39, "PBEsol": -0.88, "LDA": -0.65, "methods_agree_on_the_sign": "yes"}, "the polar phase's d33 with its plane clamped, in pm/V": {"r²SCAN+rVV10": -4.72, "r²SCAN": -5.01, "PBEsol": -5.13, "LDA": -2.8, "methods_agree_on_the_sign": "yes"}, "the tetragonal phase's mean static permittivity": {"r²SCAN+rVV10": -48.4, "r²SCAN": -99.7, "PBEsol": -62.3, "LDA": -22.0, "HSE06": -60.2, "methods_agree_on_the_sign": "yes"}, "the monoclinic phase's mean static permittivity": {"r²SCAN+rVV10": 0.1, "r²SCAN": 0.0, "PBEsol": 0.3, "LDA": 0.3, "HSE06": 0.2, "methods_agree_on_the_sign": "too close to tell"}}, "r²SCAN+rVV10_structure_of_the_polar_phase": {"cell_A": [[10.627, 0.0, 0.0], [0.0, 9.971, 0.0], [0.0, 0.0, 10.072]], "fractional_positions": {"Si": "0.9718 0.0128 0.0005; 0.4762 0.4877 0.4817", "Hf": "0.9791 0.9908 0.5094; 0.0103 0.7744 0.7726; 0.0229 0.7697 0.2515; 0.9881 0.4952 0.0012; 0.9993 0.5062 0.4956; 0.0114 0.2497 0.7559; 0.0086 0.2504 0.2458; 0.7518 0.9816 0.7537; 0.7699 0.9927 0.2404; 0.7160 0.7385 0.9802; 0.7352 0.7523 0.4916; 0.7759 0.5001 0.2483; 0.7315 0.2594 0.0017; 0.7456 0.2562 0.5055; 0.4919 0.9921 0.9913; 0.4915 0.9950 0.5019; 0.4982 0.7235 0.7210; 0.5155 0.7520 0.2543; 0.4756 0.4846 0.0140; 0.5198 0.2671 0.7472; 0.2733 0.0065 0.7531; 0.2788 0.9950 0.2509; 0.2388 0.7550 0.0075; 0.2299 0.7691 0.5151; 0.2626 0.5007 0.7570; 0.2579 0.4909 0.2627; 0.2315 0.2497 0.0022; 0.2259 0.2509 0.4929", "Sn": "0.7867 0.4951 0.7381; 0.5286 0.2549 0.2563", "O": "0.8426 0.8533 0.8789; 0.8839 0.8544 0.6297; 0.8608 0.8576 0.3717; 0.9295 0.9001 0.1266; 0.9249 0.6010 0.8321; 0.8232 0.5914 0.5635; 0.9339 0.6010 0.3244; 0.8222 0.5998 0.0752; 0.8573 0.3553 0.8724; 0.9130 0.3667 0.6213; 0.8578 0.3620 0.3731; 0.8907 0.3609 0.1220; 0.9302 0.0852 0.8475; 0.8257 0.0992 0.5989; 0.9250 0.0992 0.3420; 0.8311 0.0998 0.0734; 0.5911 0.8689 0.8628; 0.6350 0.8731 0.6186; 0.6119 0.8941 0.3686; 0.6583 0.8807 0.1152; 0.6667 0.6343 0.8089; 0.5624 0.6199 0.5556; 0.6814 0.6559 0.3207; 0.5679 0.6446 0.0830; 0.5962 0.3773 0.8987; 0.6737 0.3630 0.6571; 0.5892 0.3885 0.4093; 0.6409 0.3880 0.1455; 0.6728 0.1384 0.8454; 0.5808 0.1485 0.5859; 0.6853 0.1558 0.3326; 0.5788 0.1445 0.0916; 0.3411 0.8746 0.8855; 0.3905 0.8758 0.6310; 0.3644 0.8584 0.3813; 0.4104 0.8654 0.1285; 0.4154 0.6058 0.8582; 0.3281 0.6353 0.6202; 0.4318 0.5899 0.3485; 0.3210 0.5976 0.1025; 0.3513 0.3616 0.8822; 0.4308 0.4097 0.6315; 0.3502 0.3838 0.4101; 0.3887 0.3529 0.1493; 0.4298 0.1062 0.8319; 0.3307 0.1134 0.5848; 0.4287 0.1080 0.3396; 0.3243 0.0937 0.0775; 0.0790 0.9015 0.9217; 0.1345 0.8994 0.6505; 0.1112 0.8972 0.3933; 0.1726 0.8625 0.1581; 0.1665 0.6589 0.8429; 0.0710 0.6624 0.5953; 0.1749 0.6461 0.3575; 0.0724 0.6489 0.0907; 0.1039 0.3920 0.8728; 0.1587 0.3953 0.6207; 0.1033 0.3838 0.3707; 0.1389 0.3828 0.1251; 0.1762 0.1594 0.8280; 0.0708 0.1532 0.5808; 0.1783 0.1557 0.3183; 0.0645 0.1334 0.0714"}}, "notes_on_the_results": {"doubts": ["In every method the polar cell lies 26 to 37% of the way from the pure phase to the tetragonal phase, so its piezoelectric constants can be far from an undistorted one's.", "The polar phase's softest strain has a modulus of 20 GPa in r²SCAN+rVV10, 17 GPa in r²SCAN, 14 GPa in PBEsol and 26 GPa in LDA, so the constants d that involve it are uncertain.", "In every method the tetragonal cell has distorted with the cell's own period, and only 21 to 54% of the Hf and Zr that could have eight bonds keep them. That can halve its permittivity.", "The methods disagree widely on the tetragonal phase's mean static permittivity: from 21.1 to 34.2."]}, "run_times": ["one phase's search with PET-MAD, and its r²SCAN+rVV10 relaxations in our DFT code, 6 runs (96 atoms): 324 to 951 s each on 8 vCPUs (AMD EPYC, Intel Xeon).", "r²SCAN+rVV10 relaxations and responses to fields and strains, for 3 phases, in our DFT code (96 atoms): 4,437 s on 16 vCPUs (Intel Xeon).", "the phases relaxed again in r²SCAN, in our DFT code, with steps from PET-MAD (96 atoms): 237 s on 8 vCPUs (AMD EPYC).", "r²SCAN relaxations and responses to fields and strains, for 3 phases, in our DFT code (96 atoms): 3,549 s on 16 vCPUs (Intel Xeon).", "the phases relaxed again in PBEsol, in our DFT code, with steps from PET-MAD (96 atoms): 400 s on 8 vCPUs (Intel Xeon).", "PBEsol relaxations and responses to fields and strains, for 3 phases, in our DFT code (96 atoms): 1,720 s on 16 vCPUs (AMD EPYC).", "the phases relaxed again in LDA, in our DFT code, with steps from PET-MAD (96 atoms): 253 s on 8 vCPUs (Intel Xeon).", "LDA relaxations and responses to fields and strains, for 3 phases, in our DFT code (96 atoms): 3,894 s on 16 vCPUs (Intel Xeon).", "HSE06 relaxations and responses to fields and strains, for 3 phases, in our DFT code (96 atoms): 525 s on one H100."]}